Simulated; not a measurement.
{"formula": "Sr5Al2Sb6", "space_group": "Pnma", "property": "point defect", "of": {"defect": "Te on Sb's site", "site": ["Sb", "8d", 0.1731, 0.5557, 0.1703]}, "method": {"name": "DD-RSH-CAM supercell at one k-point, with the atoms held where r²SCAN+rVV10 left them after a search in PBEsol, and corrected for its size", "program": "VASP 6.6.1, with our DFT code for the band gap and the permittivities, and pydefect 0.10.1 for the correction", "known_error": "Seventeen donors' levels were 0.19 eV from measured ones on average, but the six deeper than 0.1 eV were 0.4 off and the worst 1.7."}, "notes": ["Charges from +1 to −1 were calculated, in a supercell of 52 atoms whose images lie 10.4 Å apart. There, at one mean-value k-point, away from Γ, VASP relaxed twelve defect structures with PBEsol, and then, with r²SCAN+rVV10, the best at each charge that the defect held. A relaxation stops, often at its first step in the second functional, once it is predicted to gain under 4 meV more in the first or 8 meV in the second, and that gain is counted. One that runs out of steps may have up to 50 meV left. The size correction (after Kumagai and Oba) uses a static permittivity of 16 to 21 by axis. Of three sites it is on the one that is lowest at a charge of +1, by 0.17 and 0.18 eV in PBEsol. Its other charges were started only there, and on another site its levels may differ. Of the five sites that Sb has, only three were calculated.", "Only the nearest neighbours are listed, so longer bonds may be left out.", "The remaining notes are on the crystal's structure and ground state.", "Without spin–orbit coupling, a narrow gap in r²SCAN+rVV10 of a compound of Sb, Te, Hg or Tl can be too wide as well as too narrow."], "caution": "Some of these results are doubtful; see the notes after them.", "values": {"host_band_gap_eV": 1.29, "stable_charges": [1, 0], "further_charges_may_be_stable": true, "transition_levels": [{"charges": "+1/0", "above_valence_band_eV": null, "below_conduction_band_eV": null}]}, "structure": {"cell": {"a": 12.142, "b": 10.366, "c": 13.404}, "sites": [["Sr", "4c", 0.1618, 0.25, 0.1862], ["Sr", "8d", 0.0804, 0.0257, 0.763], ["Sr", "8d", 0.1688, 0.0212, 0.4648], ["Al", "4c", 0.3114, 0.25, 0.799], ["Al", "4c", 0.4216, 0.25, 0.5665], ["Sb", "4c", 0.1491, 0.25, 0.9359], ["Sb", "4c", 0.3549, 0.25, 0.3779], ["Sb", "4c", 0.4542, 0.25, 0.1213], ["Sb", "4c", 0.5018, 0.25, 0.9095], ["Sb", "8d", 0.1731, 0.5557, 0.1703]], "relaxed_in": "r²SCAN+rVV10", "starting_structure": "a calculated one from the Materials Project"}, "ground_state": {"method": "r²SCAN+rVV10", "program": "our DFT code", "energy_above_hull_meV_per_atom": 0, "magnetic_order": "none"}, "notes_on_the_results": {"notes": ["VASP then ran DD-RSH-CAM on three of the defect's structures and on the perfect cell, with the atoms held. Those are the states that were stable in r²SCAN or might become so, and the hybrid hasn't tested any other charge. The valence-band top is the perfect cell's highest level, moved by r²SCAN's step from its k-point to the true top, and the gap of 1.3 eV is DD-RSH-CAM's by our DFT code. These values leave out spin–orbit coupling, which narrows the ground state's gap by 0.07 eV. DD-RSH-CAM's share of exact exchange falls from 100% at short range to 9% at long range, which is the inverse of the crystal's electronic permittivity, and is half way between at 0.4 Å.", "A carrier is widely spread in the hybrid. In so small a cell its exchange with itself and the size correction then make its level too deep, so that isn't settled.", "As the Fermi level rises through the gap, the defect's charge goes from +1 to 0. (+1/0) isn't settled, and came out 1.26 eV above the valence-band top and 0.03 eV below the conduction-band bottom. No negative state was found to be stable in the gap (but no starting structure put a second electron into the first one's distortion).", "Counting from the valence-band top, the study from r²SCAN+rVV10's energies, in HSE06's gap of 1.3 eV, has (+1/0) at 1.00 eV. That puts (+1/0) 0.29 eV below HSE06's conduction-band bottom. That study's energy at a charge of 0 isn't plain r²SCAN's, whose self-interaction tends to spread a carrier. The trapped electron's energy is taken from its orbital, as calculated in the same structure without that carrier. Not all of that study's levels are settled.", "At a charge of +1, it has 2 Al at 2.73 to 2.81 Å and 2 Sr at 3.25 Å, where Sb had 2 Al at 2.66 to 2.70 Å and 2 Sr at 3.18 to 3.22 Å. At a charge of 0, with one unpaired electron and 42% of the atoms' spin on two Sb and one Al, it has 2 Al at 2.72 to 2.83 Å and 3 Sr at 3.21 to 3.31 Å, where Sb had 2 Al at 2.66 to 2.70 Å and 3 Sr at 3.18 to 3.26 Å.", "At a charge of 0 a carrier has a wide orbital, which in so small a cell gains up to 0.15 eV too much by exchange with itself, so it may be bound that much less.", "At a charge of −1 the extra electrons spread widely from each of the search's usual starting structures that settled in PBEsol, whose conduction band lies too low. So four distorted starting structures were relaxed again at a k-point where that band lies 0.11 eV higher. The lowest structure that kept those electrons localised gave no such state back at the usual k-point, with its atoms held. A DX centre isn't ruled out.", "Another form of this crystal is 2 meV per atom lower, so this one may be unstable to a distortion that this supercell can't hold."]}, "run_times": {"this_property": ["Our DFT code, r²SCAN DFPT permittivity and Born charges with their ground state (52 atoms, 3×3×3 k-mesh, further k-points of its own for the field's response): 6.2 min on 16 vCPUs (AMD EPYC).", "Our DFT code, RPA@r²SCAN dielectric matrix at one q-point with its ground state (52 atoms, 1 k-point, 7,038 empty bands, 100 eV screening cutoff): 23 min on 16 vCPUs (AMD EPYC).", "Our DFT code, DD-RSH-CAM single point (52 atoms, 4 k-points): 10 min on 32 vCPUs (AMD EPYC).", "Our DFT code, DD-RSH-CAM's screened stand-in single point with band energies (52 atoms, 4 k-points, bands at 2 k-points): 58 min on 32 vCPUs (Intel Xeon).", "Our DFT code, r²SCAN single point, 2 runs (52 atoms): 15 s (8 k-points) and 30 s (24 k-points) on 16 vCPUs (AMD EPYC).", "Our DFT code, r²SCAN single point with band energies, 4 runs (52 atoms): from 29 s (3×3×3 k-mesh, bands at 4 k-points) to 73 s (8 k-points, bands at 43 k-points) on 16 vCPUs (AMD EPYC), summing to 3.2 min.", "Our DFT code, HSE06 single point with band energies (52 atoms, 4 k-points, bands at 2 k-points): 38 min on 32 vCPUs (AMD EPYC).", "Our DFT code, r²SCAN DFPT Γ-point phonons, permittivity and Born charges with their ground state (52 atoms, 3×3×3 k-mesh, further k-points of its own for the field's response): 17 min on 16 vCPUs (AMD EPYC).", "pydefect, finite-size charge corrections, 17 runs: 2 to 4 s each on 4 vCPUs (AMD EPYC), summing to 43 s.", "Its runs, timed or not, include those on the perfect crystal, and the semilocal search for the defect's structures."]}}